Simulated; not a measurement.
{"formula": "Ca3Ti2O7", "space_group": "I4/mmm", "property": "dielectric response", "method": {"name": "r²SCAN perturbation theory, at 0 K", "program": "dft"}, "notes": ["The indices and the reflectance, at normal incidence, hold well below the gap and above the vibrations, and the polarisability is by Clausius and Mossotti's relation. A single permittivity is a mean over directions, and the single index and the reflectance follow from the mean electronic permittivity. The principal indices are listed lowest first, and the birefringence is their spread.", "Tensors have x along a and y in the plane of a and b, and a Born tensor is that of the atom at its site's listed position, with a row for each direction of the field. An element's sites are numbered in the structure's order.", "The listed frequencies are harmonic, at Γ and transverse, with each degenerate set given once, and a negative one is imaginary. Stability away from Γ wasn't calculated.", "The remaining notes are on the crystal's structure and ground state.", "The gap in r²SCAN is typically 20 to 30% too narrow, by our tests."], "caution": "Some of these results are doubtful; see the notes after them.", "values": {"static_permittivity": null, "electronic_permittivity": 4.95, "ionic_permittivity": null, "refractive_index": 2.22, "principal_refractive_indices": [2.215, 2.229, 2.229], "birefringence": 0.015, "reflectance_below_the_gap": 0.144, "electronic_polarisability_Å3_per_formula_unit": 19.5, "static_permittivity_tensor": null, "electronic_permittivity_tensor": [[4.97, 0, 0], [0, 4.97, 0], [0, 0, 4.9]], "born_charges_e": [{"site": "Ca1", "mean": 2.47, "tensor": [[2.56, 0, 0], [0, 2.56, 0], [0, 0, 2.29]]}, {"site": "Ca2", "mean": 2.49, "tensor": [[2.29, 0, 0], [0, 2.29, 0], [0, 0, 2.9]]}, {"site": "Ti", "mean": 6.56, "tensor": [[6.83, 0, 0], [0, 6.83, 0], [0, 0, 6.01]]}, {"site": "O1", "mean": -2.96, "tensor": [[-2.0, 0, 0], [0, -2.0, 0], [0, 0, -4.87]]}, {"site": "O2", "mean": -2.71, "tensor": [[-1.95, 0, 0], [0, -1.95, 0], [0, 0, -4.23]]}, {"site": "O3", "mean": -3.05, "tensor": [[-5.47, 0, 0], [0, -1.98, 0], [0, 0, -1.7]]}], "infrared_active_frequencies_cm-1": [-77, 76, 171, 186, 218, 247, 268, 315, 544, 605, 757], "permittivity_that_each_adds": null, "other_optical_frequencies_cm-1": [74, 134, 199, 233, 244, 262, 265, 281, 501, 594, 680], "highest_polar_longitudinal_frequency_cm-1": 826}, "measured": ["Measured on Ca3Ti2O7 (Cmc21): refractive index 2.22 (at 589 nm, greatest principal value).", "Measured on Ca3Ti2O7 (Cmc21): refractive index 2.22 (at 589 nm, greatest principal value, annealed at 1200 C)."], "structure": {"cell": {"a": 3.842, "c": 19.48}, "sites": [["Ca", "2a", 0, 0, 0], ["Ca", "4e", 0, 0, 0.1851], ["Ti", "4e", 0, 0, 0.3993], ["O", "2b", 0, 0, 0.5], ["O", "4e", 0, 0, 0.3003], ["O", "8g", 0, 0.5, 0.0987]], "relaxed_in": "r²SCAN", "starting_structure": "a guess, made by putting other elements into another crystal's structure, and relaxing or resizing it with learned potentials"}, "ground_state": {"method": "r²SCAN", "program": "dft", "energy_above_hull_meV_per_atom": 47, "magnetic_order": "none"}, "notes_on_the_results": {"notes": ["The static permittivity is too unsure to count as a result. A vibration at Γ is imaginary, at 77i cm⁻¹, so in r²SCAN the crystal would distort, unless zero-point motion or heat holds it. The ions' response holds only at a minimum. Moving the atoms along the vibration at 77i cm⁻¹ would lower the space group to Imm2 or Fmm2, or further, depending on how its components are combined. From the electrons and the real vibrations alone, the static permittivity would be 58.3 in the plane of a and b and 33.5 along c, with a mean of 50.0. That leaves out a polar vibration that came out imaginary or at zero, so a real crystal's value may be far higher for a field along that vibration's dipole.", "The lowest optical vibration's kinetic energy is 54% Ca and 45% O, and the highest one's 95% O.", "By site, the lowest vibration's kinetic energy is 53% Ca1, 16% O3, 15% O1 and 14% O2.", "The structure's symmetry forbids piezoelectricity.", "The remaining notes are on the crystal's structure and ground state.", "Another structure of this formula, one from the Materials Project in space group Cmc2_1, lies 36 meV per atom below the crystal."], "on_the_method": {"known_error": "In our tests against measurements, in r²SCAN, electronic permittivities under 5, in transition metals' compounds, were typically 10% off (4 crystals)."}}, "run_times": {"this_property": ["r²SCAN DFPT Γ-point phonons, permittivity and Born charges with their ground state (12 atoms, 100 k-points, further k-points of its own for the field's response): 23 s on 16 vCPUs (AMD EPYC)."]}}